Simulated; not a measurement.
{"formula": "SnGeTe2", "space_group": "R3m", "property": "point defect", "of": {"defect": "In on Sn's site"}, "method": {"name": "r²SCAN+rVV10 supercell at one k-point, searched from several starting structures in PBEsol, corrected for its size, and set against HSE06's band edges", "program": "VASP 6.6.1, with our DFT code for the band edges and the permittivity, and pydefect 0.10.1 for the correction", "known_error": "Twenty donors' levels were 0.15 eV from measured ones on average, but the seven deeper than 0.1 eV were 0.4 off and the worst 1.4; formation energies were 0.5 eV off for Schottky and Frenkel pairs, nearly all in halides, and a like calculation of neutral oxygen vacancies was 0.8 eV off."}, "notes": ["Charges from +1 to −1 were calculated, in a supercell of 48 atoms whose images lie 12.0 Å apart. There, at one mean-value k-point, away from Γ, VASP relaxed six defect structures with PBEsol, and then, with r²SCAN+rVV10, the best at each charge that the defect held. A relaxation stops, often at its first step in the second functional, once it is predicted to gain under 4 meV more in the first or 8 meV in the second, and that gain is counted. One that runs out of steps may have up to 50 meV left. The size correction (after Kumagai and Oba) uses a static permittivity of 23 to 30 by axis.", "Only the nearest neighbours are listed, so longer bonds may be left out.", "The remaining notes are on the crystal's structure and ground state.", "With spin–orbit coupling a gap in r²SCAN+rVV10 is usually too narrow, so it needn't be nearer the real one than the gap without."], "caution": "Some of these results are doubtful; see the notes after them.", "structure": {"cell": {"a": 4.184, "c": 24.708}, "sites": [["Sn", "3a", 0, 0, 0], ["Ge", "3a", 0, 0, 0.1752], ["Te", "3a", 0, 0, 0.5974], ["Te", "3a", 0, 0, 0.7841]], "relaxed_in": "r²SCAN+rVV10", "starting_structure": "a calculated one from the Alexandria database"}, "values": {"host_band_gap_eV": 0.28, "stable_charges": [0, -1], "transition_levels": [{"charges": "0/-1", "above_valence_band_eV": 0.01, "below_conduction_band_eV": 0.27, "kind": "shallow acceptor"}], "formation_energy_with_fermi_level_at_valence_band_top_eV": {"0": 0.41, "-1": 0.41}, "formation_energy_with_fermi_level_in_mid_gap_eV": 0.27, "growth_for_these_energies": {"favours_the_defect": "most", "chemical_potentials_from_elements_at_0_K_eV": {"In": -0.92, "Sn": -0.43}, "in_equilibrium_with": ["the phases into which the crystal would decompose, in its place", "elemental Ge", "solid SnTe from the Materials Project", "solid InGeTe₃ (structure by analogy)"]}}, "ground_state": {"method": "r²SCAN+rVV10", "program": "our DFT code", "energy_above_hull_meV_per_atom": 63, "magnetic_order": "none"}, "notes_on_the_results": {"notes": ["Aligned by the mean electrostatic potential, HSE06's valence-band top lies 0.06 eV below r²SCAN+rVV10's, and its conduction-band bottom 0.09 eV above r²SCAN+rVV10's, whose gap is 0.13 eV with the supercell's settings. Spin–orbit coupling is left out, and may narrow that gap by up to a few tenths of an eV. Unless it is said below, a deep level stays put while those edges move, so its depth changes by that edge's shift.", "The level (0/−1) is shallow: no deeper state of its hole was found by a search that began in PBEsol, and a hydrogen-like model with a calculated band mass of 0.4 free-electron masses binds it by under 0.01 eV.", "At a charge of −1, it has 6 Te at 3.13 to 3.65 Å, where Sn had 4 Te at 2.96 to 3.77 Å.", "These energies put the crystal 63 meV per atom above its competing phases of other formulas, so it is taken as level with them, which narrows the chemical potentials' range or fixes them.", "No growth is in equilibrium with so unstable a crystal. Its own atoms' chemical potentials are on average 0.06 eV higher than those that are used, and one element's may be several times that, which would shift the formation energies, but not the levels.", "The remaining notes are on the crystal's structure and ground state.", "Another structure of this formula, one from Alexandria in space group R-3m, lies 27 meV per atom below the crystal.", "In r²SCAN+rVV10, a gap as narrow as this crystal's is often half the real one, or less."]}, "run_times": {"this_property": ["Our DFT code, r²SCAN single point, 2 runs (4 atoms): 3 s (100 k-points) and 6 s (392 k-points) on 4 vCPUs (AMD EPYC).", "Our DFT code, r²SCAN single point with band energies, 6 runs (4 atoms): from 4 s (242 k-points, bands at 9 k-points) to 9 s (242 k-points, bands at 151 k-points) on 4 vCPUs (AMD EPYC), summing to 40 s.", "Our DFT code, HSE06 single point with band energies (4 atoms, 196 k-points, bands at 7 k-points): 1.7 min on 16 vCPUs (AMD EPYC).", "Our DFT code, r²SCAN DFPT Γ-point phonons, permittivity and Born charges with their ground state (4 atoms, 242 k-points, 1,024-point k-mesh for the density and further k-points of its own for the field's response): 35 s on 16 vCPUs (AMD EPYC).", "pydefect, finite-size charge corrections, 5 runs: 2 to 3 s each on 4 vCPUs, summing to 14 s.", "Its runs, timed or not, include those on the perfect crystal, and any on an element, but not those behind its hull of competing phases."]}}